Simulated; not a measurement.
{"formula": "Li4VCl6F", "space_group": "R3m", "property": "relaxed structure and formation energy", "method": {"name": "r²SCAN+U (U = 1 eV on V)", "program": "dft", "known_error": "On oxides and halides with a U in our tests, it missed measured formation enthalpies by 0.03 eV per atom and volumes by 1% on average. Its competing phases and elements may have used any of our builds. Put on one zero, their energies agreed within 0.13 meV per atom in nine of ten, but about one magnetic run in fifty ended in another state."}, "notes": ["A learned potential took the relaxation's first steps, and DFT finished it. No distortion of lower symmetry was looked for, except any that an order of spins or orbitals brings, so the crystal may be unstable against one.", "The hull is built from a list of measured and predicted phases of these elements, in the same method. Most of those were relaxed by a learned potential and then loosely by DFT, which in a few left the potential's cell as it was.", "The energies of the metals with a U, and of O₂, F₂ and Cl₂, each have a shift that is fitted to measured formation enthalpies.", "In our tests on fluorides of Cr and Co, the method favoured the metal's higher valence by about 0.2 eV per metal atom, which bears on the energy above the hull.", "A label such as Li1 counts that element's sites, in the structure's order.", "The formation energy is relative to bcc Li, V's fitted energy, Cl₂'s fitted energy and F₂'s fitted energy.", "Our list of phases has no other structure of this formula, so none was compared.", "In our tests on five chlorides and bromides, the gap in r²SCAN with a U was up to 1.5 eV too narrow. We have tested no fluoride, whose gap may be several eV too narrow.", "r²SCAN+U can choose the wrong magnetic order, or give one to a crystal that really has none.", "With a U, an order of the d orbitals can distort a crystal far more than it really does."], "caution": "Some of these results are doubtful; see the notes after them.", "structure": {"cell": {"a": 7.162, "c": 17.442}, "sites": [["Li", "3a", 0, 0, 0], ["Li", "9b", 0.1424, 0.8576, 0.8571], ["V", "3a", 0, 0, 0.6416], ["Cl", "9b", 0.1581, 0.8419, 0.7214], ["Cl", "9b", 0.1748, 0.8252, 0.2304], ["F", "3a", 0, 0, 0.8926]], "relaxed_in": "r²SCAN+U (U = 1 eV on V)", "before_relaxation": {"source": "a calculated one, made by putting other elements into a structure from the Materials Project or the Crystallography Open Database and relaxing it with the learned potential PET-OMat", "space_group": "F-43m", "cell": {"a": 10.173}, "sites": [["Li", "16e", 0.3574, 0.3574, 0.3574], ["V", "4a", 0, 0, 0], ["Cl", "24f", 0.2358, 0, 0], ["F", "4c", 0.25, 0.25, 0.25]]}}, "values": {"formation_energy_eV_per_atom": -2.018, "energy_above_hull_meV_per_atom": 47, "band_gap_eV": 1.49, "gap_is_direct": false, "least_direct_gap_eV": 1.64, "density_g_per_cm3": 2.0, "volume_Å3_per_atom": 21.53, "magnetic_order": "ferromagnetic", "kind_of_order_is_decided_in_this_method": false, "net_moment_μB_per_formula_unit": 2.0, "dimensions_of_bonding": 3, "is_polar": false, "nearest_neighbours_Å": {"Li–F": 1.87, "Li–Cl": 2.37, "V–Cl": 2.39}, "neighbours": {"Li1": "1 F at 1.87 Å and 3 Cl at 2.37 Å [LiFCl₃ tetrahedron, angles 105 to 114°]", "Li2": "1 F at 1.87 Å and 3 Cl (1 at 2.37 and 2 at 2.38 Å) [LiFCl₃ tetrahedron, angles 104 to 114°]", "V": "6 Cl (3 at 2.39 and 3 at 2.41 Å) [VCl₆ octahedron]", "Cl1": "2 Li at 2.37 Å and 1 V at 2.41 Å", "Cl2": "2 Li at 2.38 Å and 1 V at 2.39 Å", "F": "4 Li at 1.87 Å"}, "shortest_distances_of_other_pairs_Å": {"Li–Li": 3.06}, "lowest_mixture_of_other_formulas": [{"formula": "Li5VCl8", "space_group": "Cmmm", "share_of_atoms": 0.875, "formation_energy_eV_per_atom": -1.901, "structure_is_by_analogy": true}, {"formula": "LiVF4", "space_group": "P2_1/c", "share_of_atoms": 0.125, "formation_energy_eV_per_atom": -3.208, "structure_is_from": "the Materials Project"}], "energy_above_that_mixture_meV_per_atom": 47}, "notes_on_the_results": {"notes": ["Another state ties with parallel spins, which are shown by convention.", "The crystal's structure is within 0.1 Å of space group F-43m.", "The crystal's relaxation began in space group F-43m with 12 atoms in the primitive cell, and didn't keep that symmetry.", "Through its 3 Cl and 1 F, each Li shares corners with 6 Li (Li–F/Cl–Li 109 to 119°) and 3 V. Through its 6 Cl, V shares corners with 12 Li.", "The magnetic order is undecided, since the lowest states are too close to rank with confidence. The spins lie 7.1 Å or more apart and hardly couple, so they would be paramagnetic at all but the lowest temperatures.", "The gap depends on the order: in r²SCAN+U and on the same k-points, another state, with opposed spins and no net moment, has a gap that is 0.13 eV wider.", "Occupations of the d shells' natural orbitals, out of 1 for each spin, with U = 1 eV on V: V, majority 0.99 × 2, 0.28 × 2, 0.12 and minority 0.23 × 2, 0.08, 0.06 × 2.", "The electrons with a U may settle in several states, and this is the lowest that a search found in this cell. The orbitals with a U have less symmetry than the starting structure, and the atoms were free to follow.", "The band gap is indirect, from the zone-boundary point k = (0, 0.5, 1) to Γ. Both edges of the gap belong to the majority spin. The least direct gap within one spin lies at the zone-boundary point k = (0, 0.5, 1). Here k is in the reciprocal axes of the conventional cell."]}, "run_times": {"relaxation_and_ground_state": ["r²SCAN+U single point, 2 runs (12 atoms, spin-polarised): 46 s (50 k-points) and 47 s (4×4×4 k-mesh) on 4 vCPUs (Intel Xeon).", "r²SCAN+U search for the lowest filling of the orbitals, 3 runs (12 atoms, 2×2×2 k-mesh, spin-polarised, light settings): 20 s to 2.0 min each on 4 vCPUs (Intel Xeon), summing to 3.2 min.", "r²SCAN+U single point, 13 runs: from 8 s (12 atoms, 3×3×3 k-mesh, light settings) to 42 s (12 atoms, 50 k-points, spin-polarised) on 4 vCPUs (Intel Xeon), summing to 4.8 min.", "r²SCAN+U relaxation (12 atoms, 4×4×4 k-mesh, spin-polarised, 5 steps): 62 s on 4 vCPUs (Intel Xeon).", "r²SCAN+U relaxation, 5 runs (spin-polarised): from 13 s (12 atoms, 6×6×6 k-mesh, 2 steps) to 55 s (24 atoms, 108 k-points, 2 steps) on 16 vCPUs (Intel Xeon), summing to 2.2 min.", "r²SCAN+U single point with band energies, 2 runs (12 atoms, 6×6×6 k-mesh, spin-polarised): 21 s (bands at 8 k-points) and 24 s (bands at 32 k-points) on 16 vCPUs (Intel Xeon).", "Together these used 89 vCPU-minutes."]}}